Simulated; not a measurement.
{"material": "amorphous Sn₄₂Ga₃₈Zn₂₀ oxide", "family": "amorphous oxide semiconductors", "design": {"base": "Sn", "second": "Ga", "second_percent": 38, "third": "Zn", "third_percent": 20, "fourth": null, "fourth_percent": 0}, "nominal_atomic_percent": {"Ga": 14.56, "O": 61.69, "Sn": 16.09, "Zn": 7.66}, "method": "The learned potential PET-MAD-S 1.6 cooled 6 melts of about 99 atoms (starting temperature 3200 to 3600 K) at 71 to 78 K/ps, with its pressure corrected to DFT's, to 45% of their starting temperature, and then to 300 K in a few ps. r²SCAN+rVV10 then relaxed each glass's atoms and volume at 0 K. Springs kept the hot anions from pairing. So fast a quench leaves more disorder than a real glass has, and the composition may really crystallise or unmix. VASP then calculated the cells in r²SCAN+rVV10 at one k-point, without spin. A cell counts as relaxed if no force is over 0.15 eV/Å. A learned potential proposes how the ions follow a strain or a field, and directions in which it slides are pinned. That can leave one cell's modulus a fifth too high. The moduli are Voigt's averages, an upper bound. Neighbours are counted within 1.32 times the cation's usual distance to its three nearest anions, and their means are over the cations. The mean bond length averages each kind of bond's median. The formation energy is from the elements' crystals and molecules, whose runs had their own cutoff and k-meshes, with no correction. The electrons' responses are plain r²SCAN's. ε∞ is from our DFT code, by perturbation theory on a 3×3×3 mesh, with the cells as VASP had relaxed them. The ions' part of κ is VASP's, with Born charges from a finite field at one k-point. The spectrum is VASP's, of independent electrons on a 3×3×3 mesh, with the empty bands raised by HSE06's shift. Tauc's line is fitted where α is 30,000 to 200,000 per cm, and no gap is given where it ends well below the cells' lowest transitions. The index is at 633 nm, from our DFT code's ε∞, with that spectrum's dispersion.", "check_against_measurements": {"summary": "Against measurements on dense films and bulk glasses of oxides and oxynitrides, this method's mean error, and its root-mean-square error in a change, were: density 1% low and 5% (45 cases); Young's modulus 18% low and 21% (29 cases); index 1% high and 3% (34 cases); dielectric constant κ 3% low and 37% (76 cases); Tauc gap 13% low and 23% (31 cases, and 1 with no value). Over amorphous materials of all sorts, they were 1% high and 2% for 50 bond lengths, and 1% high and 13% for 53 coordination numbers. No formation energy or thermal conductivity was compared. Those cases had ε∞ from VASP's finite field at one k-point, so the index and κ with our DFT code's ε∞ haven't been compared with measurements.", "properties": {"density": {"bar": "met", "least_change_taken_as_resolved": "12%"}, "Young's modulus": {"bar": "missed, with an error in a change of 21% (23% among films), against a bar of 11% and 64% for predicting no change", "least_change_taken_as_resolved": "26%"}, "refractive index": {"bar": "missed, with an error in a change of 4.1% among films, against a bar of 3.5% and 19% for predicting no change", "least_change_taken_as_resolved": "7%"}, "dielectric constant κ": {"bar": "missed, with an error in a change of 37% (45% among films), against a bar of 15% and 90% for predicting no change", "least_change_taken_as_resolved": "57%"}, "mean bond length": {"bar": "missed, with an error in a change of 2.7% among films, against a bar of 2% and 22% for predicting no change", "least_change_taken_as_resolved": "4%"}, "mean coordination number": {"bar": "missed, with an error in a change of 13% (15% among films), against a bar of 10% and 69% for predicting no change", "least_change_taken_as_resolved": "17%"}}}, "density_g_per_cm3": {"mean": 6.001, "standard_error": 0.057, "cells": 6}, "youngs_modulus_gpa": {"mean": 126.441, "standard_error": 4.127, "cells": 6}, "refractive_index": {"mean": 2.054, "standard_error": 0.013, "cells": 4}, "static_dielectric_constant": {"mean": 13.759, "standard_error": 0.422, "cells": 4}, "mean_coordination": {"mean": 5.167, "standard_error": 0.057, "cells": 6}, "mean_bond_length_angstrom": {"mean": 1.997, "standard_error": 0.003, "cells": 6}, "formation_energy_ev_per_atom": {"mean": -1.817, "standard_error": 0.003, "cells": 6}, "reuss_lower_bound_on_youngs_modulus_gpa": 117.679, "neighbours": {"Ga": {"O": {"number": 4.674, "median_distance_angstrom": 1.89}}, "O": {"Ga": {"number": 1.095, "median_distance_angstrom": 1.89}, "Sn": {"number": 1.537, "median_distance_angstrom": 2.067}, "Zn": {"number": 0.578, "median_distance_angstrom": 2.011}}, "Sn": {"O": {"number": 5.875, "median_distance_angstrom": 2.067}}, "Zn": {"O": {"number": 4.609, "median_distance_angstrom": 2.011}}}, "notes_on_the_results": {"remarks": ["HSE06's highest filled and lowest empty levels at Γ, which may be a defect's, lie 2.54, 2.72, 2.50, 2.68 eV apart in the cells. It puts the six levels on each side of the gap 1.20 eV further apart, on average, than r²SCAN does.", "No Tauc gap is given, since the fitted line ends below the cells' lowest transitions.", "The cells' own indices are 2.082, 2.056, 2.059, 2.018, and those cells' mean density is 6.029 g/cm³."]}, "run_times": ["r²SCAN response to a field in our DFT code, 4 runs (97 to 104 atoms): 25 to 30 s each on one H100."]}